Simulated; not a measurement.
{"formula": "TiSnO4", "space_group": "I4_1md", "property": "elastic stiffness", "method": {"name": "r²SCAN, from the stresses under strains of about 1% with the atoms relaxed, at 0 K", "program": "dft", "known_error": "In our tests of r²SCAN on semiconductors and insulators without moments, the bulk modulus was typically 6% from the measured one (167 crystals), and the shear modulus 4%, mostly too high (57)."}, "notes": ["The constants are the independent ones, in Voigt's notation, with x along a and y in the plane of a and b.", "The first three moduli are a polycrystal's, as Hill's means of Reuss's and Voigt's bounds, and they give the sound speeds and the Debye temperature. The hydrostatic bulk modulus is a single crystal's, in the limit of zero pressure. The minimum conductivity is Cahill's estimate of what vibrations alone would carry in the same solid fully disordered, at high temperature, and isn't the crystal's.", "An elastically stable crystal can still have unstable vibrations.", "The values leave out spin–orbit coupling.", "The remaining notes are on the crystal's structure and ground state.", "The gap in r²SCAN is typically 20 to 30% too narrow, by our tests."], "structure": {"cell": {"a": 6.618, "c": 6.177}, "sites": [["Ti", "4a", 0, 0, 0], ["Sn", "4a", 0, 0, 0.4978], ["O", "8b", 0, 0.1932, 0.7589], ["O", "8b", 0, 0.1965, 0.2363]], "relaxed_in": "r²SCAN", "starting_structure": "a calculated one from the Alexandria database"}, "values": {"bulk_modulus_GPa": 219, "shear_modulus_GPa": 103, "young_modulus_GPa": 268, "poisson_ratio": 0.3, "elastically_stable": true, "elastic_constants_GPa": {"C11": 442, "C12": 13.8, "C13": 160, "C33": 450, "C44": 108, "C66": 40.5}, "density_g_per_cm3": 5.66, "hydrostatic_bulk_modulus_GPa": 215, "bulk_modulus_bounds_GPa": [215, 223], "shear_modulus_bounds_GPa": [88.6, 118], "universal_anisotropy_index": 1.7, "bulk_over_shear_modulus": 2.12, "young_moduli_along_x_y_z_GPa": [380, 380, 337], "linear_compressibilities_along_x_y_z_per_TPa": [1.88, 1.88, 0.88], "longitudinal_sound_speed_km_per_s": 7.94, "transverse_sound_speed_km_per_s": 4.27, "mean_sound_speed_km_per_s": 4.77, "debye_temperature_K": 633, "minimum_lattice_thermal_conductivity_W_per_m_K": 1.8}, "ground_state": {"method": "r²SCAN", "program": "dft", "energy_above_hull_meV_per_atom": 49, "magnetic_order": "none"}, "notes_on_the_results": {"notes": ["The remaining notes are on the crystal's structure and ground state.", "Another structure of this formula, one from the Materials Project in space group Cmmm, lies 24 meV per atom below the crystal."]}, "run_times": {"this_property": ["r²SCAN relaxation in a fixed cell for the elastic constants, 2 runs (12 atoms, 5×5×5 k-mesh): 12 s (6 steps) and 14 s (7 steps) on 16 vCPUs (AMD EPYC).", "r²SCAN relaxation in a fixed cell for the elastic constants, 3 runs (12 atoms, 5×5×5 k-mesh): from 9 s (2 steps) to 22 s (5 steps) on 4 vCPUs (AMD EPYC), summing to 51 s.", "Together these used 10 vCPU-minutes."]}}